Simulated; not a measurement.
{"formula": "LiLa2Rh4P3", "space_group": "P-4m2", "property": "orbital make-up of the electronic states", "method": {"name": "r²SCAN, with Löwdin's projections of the states", "program": "our DFT code", "known_error": "In our tests on 61 crystals, our DFT code and VASP agreed within 0.05 eV on a centre and 1 point on a share nine times in ten, but another choice of orbitals often changes a share by 10 to 60% of itself, and typically moves a centre by 0.1 eV, or by 0.3 for an early metal's d and 0.7 for a metal's p."}, "notes": ["Our DFT code projects the states on free atoms' orbitals, made orthogonal by Löwdin's method, and our own script averages over energy, so counts and shares are approximate.", "A shell's centre is the mean energy of the middle 80% of its filled states, over all its element's atoms, and its marks are the means around their 10% and 90% points. Its count includes its share of the bonds, so a formally empty shell has one too.", "Energies are from the Fermi level, and states are counted down to −12 eV, or −17 for La 5d and P 3p. A shell may have gaps between its marks, so its centre is a mean and needn't be a level. Weight in a distant band can pull a mark far out, and the centre too.", "Densities of states are of both spins, and are converged to about 5%, except beside narrow peaks and in dips. Those at the Fermi level are averaged over about 0.1 eV, so beside a steep edge they take in its tail.", "The rest of the states lies in shells that aren't named, such as most elements' outer s, or in no orbital, as between the atoms. Most metals' empty p shells aren't projected on, so their neighbours' counts and shares take in part of that weight.", "The d shell of La is wide enough to take in part of the neighbours' states, so its weight in the filled states and at the Fermi level can be too high.", "The f shell of La is empty in the free atom, so its count is mixed in from other states, and its weight in the filled states and at the Fermi level depends much on the projection."], "structure": {"cell": {"a": 4.081, "c": 10.038}, "sites": [["Li", "1a", 0, 0, 0], ["La", "2g", 0, 0.5, 0.2423], ["Rh", "1c", 0.5, 0.5, 0.5], ["Rh", "1d", 0, 0, 0.5], ["Rh", "2g", 0, 0.5, 0.8664], ["P", "1b", 0.5, 0.5, 0], ["P", "2g", 0, 0.5, 0.6332]], "relaxed_in": "r²SCAN", "starting_structure": "a calculated one from the Alexandria database"}, "values": {"filled_shells": {"La 5d": {"electrons_per_atom": 2.2, "centre_eV": -3.06, "lower_mark_eV": null, "upper_mark_eV": -0.6}, "La 4f": {"electrons_per_atom": 0.2, "centre_eV": -2.16, "lower_mark_eV": -5.3, "upper_mark_eV": -0.4}, "Rh 4d": {"electrons_per_atom": 8.4, "centre_eV": -3.06, "lower_mark_eV": -5.4, "upper_mark_eV": -1.4}, "P 3p": {"electrons_per_atom": 3.6, "centre_eV": -4.49, "lower_mark_eV": -6.1, "upper_mark_eV": -1.0}}, "states_at_the_fermi_level_per_eV_per_atom": 0.33, "mean_states_per_eV_per_atom_in_ranges_from_the_fermi_level": {"−1.5 to 0 eV": 0.48, "−0.3 to 0 eV": 0.28, "0 to 0.3 eV": 0.48, "0 to 1.5 eV": 0.5}, "shares_at_the_fermi_level_percent": {"Rh 4d": 50, "P 3p": 20, "La 5d": 19, "La 4f": 4, "the rest": 7}, "states_at_the_fermi_level_per_eV_per_atom_of_its_element": {"La 5d": 0.33, "La 4f": 0.059, "Rh 4d": 0.42, "P 3p": 0.22}}, "ground_state": {"method": "r²SCAN", "program": "our DFT code", "energy_above_hull_meV_per_atom": 6, "magnetic_order": "none"}, "notes_on_the_results": {"notes": ["Part of La 5d lies far down, among the s bands, which pull its lower mark down to −8.4 eV, so that isn't given as a value.", "Within 1.5 eV of the Fermi level the density of states, per eV and atom and averaged over about 0.1 eV, is highest (0.88) at +0.35 eV. It stays above half of that from +0.12 to +0.68 eV. Within 1.5 eV of the Fermi level it is lowest (0.26) at −0.15 eV."]}, "run_times": {"this_property": ["Our DFT code, r²SCAN single point with density of states (10 atoms, 324 k-points, 1,792-point k-mesh for the density of states): 40 s on 16 vCPUs (Intel Xeon)."]}}